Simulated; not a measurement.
{"formula": "Sm3FeAlS7", "space_group": "P6_3", "property": "surface energy and band edges", "of": {"face": "(1 0 -1 0)", "termination": "half a plane of Fe, with 2 S at 0.82 Å beneath it as cut"}, "method": {"name": "r²SCAN on a slab", "program": "our DFT code", "known_error": "Magnets with a gap are untested, and on ten faces of other crystals ionisation energies were on average 0.8 eV too low in r²SCAN and 0.4 eV off in HSE06, and up to 1.7 and 1.1 too low."}, "notes": ["The slab was started in the crystal's magnetic order, and no other was tried at the face.", "The moments are sizes, for each element's outermost atoms, however deep those lie. Each is within a sphere whose radius is about 0.4 of its atom's shortest bond, so a change in that bond at the face changes the value by that alone.", "The cut leaves half of one plane on each side, and a face that ends in a whole plane can have very different values.", "The slab's atoms weren't shaken in DFT, so any distortion that orders the orbitals at the face may have been missed. In our tests with a U on six faces whose ions have a choice of orbitals, shaking lowered two surface energies, by 12 and 23%.", "The band edges leave out the 4f levels of Sm, which may really lie in the gap and set the ionisation energy or the affinity.", "The slab is bare and stoichiometric. A learned potential (PET-OMat) chose its cut and starting positions, from which r²SCAN relaxed it, with its middle held. A reconstruction may have been missed.", "The remaining notes are on the crystal's structure and ground state.", "Sm is calculated as trivalent, with its 4f electrons held in the core, so their moment and levels are left out. Its PAW file is pslibrary's, regenerated with an added f projector that was set by agreement with VASP.", "Sm's empty 4f level may really lie below the conduction band, and narrow the gap.", "r²SCAN can choose the wrong magnetic order, or give one to a crystal that really has none."], "caution": "Some of these results are doubtful; see the notes after them.", "values": {"surface_energy_J_per_m2": 0.63, "ionisation_energy_eV": 5.07, "electron_affinity_eV": 4.34, "gap_at_face_eV": 0.73, "tensile_surface_stress_averaged_over_directions_N_per_m": -0.4, "outer_atoms_move_out_from_slab_middle_A": {"Fe": -0.67}, "moment_within_spheres_of_topmost_atoms_μB": {"Fe": 3.07}, "their_moment_within_spheres_in_the_crystal_μB": {"Fe": 3.34}}, "structure": {"cell": {"a": 9.79, "c": 6.169}, "sites": [["Sm", "6c", 0.1528, 0.377, 0], ["Fe", "2a", 0, 0, 0.3202], ["Al", "2b", "1/3", "2/3", 0.4231], ["S", "2b", "1/3", "2/3", 0.784], ["S", "6c", 0.0935, 0.5714, 0.2738], ["S", "6c", 0.0985, 0.2347, 0.5797]], "relaxed_in": "r²SCAN", "starting_structure": "a calculated one from the Materials Project", "slab": {"atoms": 72, "thickness_A": 25.4, "surface_cell": {"a": 6.17, "b": 9.8, "gamma": 90.0}}}, "ground_state": {"method": "r²SCAN", "program": "our DFT code", "energy_above_hull_meV_per_atom": 3, "magnetic_order_without_4f_moments": "antiferromagnetic"}, "notes_on_the_results": {"notes": ["A calculation of the band edges in HSE06 failed.", "The surface stress isn't converged with thickness: a thinner slab gives -0.1 N/m.", "The cut breaks 9.9 Fe–S (2.47 to 2.56 Å) and 9.9 Sm–S (2.79 to 3.06 Å) bonds per nm², besides 3.3 Sm–Fe (3.37 Å) contacts, for the two new faces together.", "The remaining notes are on the crystal's structure and ground state.", "A distortion to a lower symmetry strains the crystal by up to 0.5% and shifts atoms by up to 0.04 Å, which is averaged out in the structure that is given.", "Without a U, the gap in r²SCAN of a compound with moments on an open d shell can be several times too narrow."]}, "run_times": {"this_property": ["The learned potential PET-OMat, first guess at the structure, which DFT may not use (24 atoms): 11 s on 4 vCPUs (AMD EPYC).", "The learned potential PET-OMat, screening and relaxations of candidate slabs, 4 runs: from 99 s (at most 96 atoms, 1 face) to 9.2 min (at most 96 atoms, 13 faces) on 16 vCPUs (AMD EPYC), summing to 18 min.", "Our DFT code, r²SCAN relaxation in a fixed cell, 7 runs (spin-polarised, cell with vacuum): from 1.9 min (48 atoms, 12 k-points, 5 steps) to 12 min (72 atoms, 9 k-points, 14 steps) on 16 vCPUs (AMD EPYC), summing to 37 min.", "Our DFT code, r²SCAN relaxation in a fixed cell (120 atoms, 16 k-points, spin-polarised, cell with vacuum, 8 steps): 13 min on 32 vCPUs (AMD EPYC).", "Our DFT code, r²SCAN single point, 19 runs (spin-polarised): from 36 s (24 atoms, 54 k-points) to 19 min (72 atoms, 36 k-points, cell with vacuum) on 16 vCPUs (AMD EPYC), summing to 2.0 h.", "Our DFT code, r²SCAN single point, 3 runs (120 atoms, 30 k-points, spin-polarised, cell with vacuum): 16 to 20 min each on 32 vCPUs (AMD EPYC), summing to 53 min.", "Our DFT code, r²SCAN single point with band energies, 3 runs (spin-polarised): from 24 s (24 atoms, 20 k-points, bands at 1 k-point) to 4.9 min (72 atoms, 15 k-points, bands at 17 k-points, cell with vacuum) on 16 vCPUs (AMD EPYC), summing to 6.0 min.", "Our DFT code, r²SCAN single point with band energies (120 atoms, 30 k-points, bands at 14 k-points, spin-polarised, cell with vacuum): 17 min on 32 vCPUs (AMD EPYC).", "Our DFT code, HSE06 single point with band energies (24 atoms, 20 k-points, bands at 2 k-points, spin-polarised): 32 min on 16 vCPUs (AMD EPYC).", "Our DFT code, HSE06 single point, with its SCF unconverged, 2 runs (48 atoms, 6 k-points, spin-polarised, cell with vacuum): 11 to 25 min each on 16 vCPUs (AMD EPYC).", "Our DFT code, HSE06 single point, unfinished, 2 runs (spin-polarised, cell with vacuum): 5.0 h (48 atoms, 9 k-points) and 5.0 h (72 atoms, 6 k-points) on 32 vCPUs (AMD EPYC).", "Together these used 432 vCPU-hours.", "These runs were for 5 cuts of its faces together."]}}